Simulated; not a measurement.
{"formula": "CaFe2As2", "space_group": "I4/mmm", "property": "band gap", "method": {"name": "HSE06, without phonons or spin–orbit coupling", "program": "dft", "known_error": "In our tests on 44 magnetic insulators of 3d metals, HSE06 missed the measured gap, mostly an edge of absorption, by 0.7 eV on average, and was usually too wide."}, "notes": ["Whether the gap is direct is judged in the zone of the magnetic cell, which is twice as large as the crystal's primitive cell and folds its bands.", "HSE06 can open a false gap in a magnetic chalcogenide, pnictide or intermetallic compound of V, Cr, Fe, Co or Ni that is really a metal, or make a real gap far too wide: in one of our tests three times the measured one.", "The remaining notes are on the crystal's structure and ground state.", "In square sheets of Fe in tetrahedra, r²SCAN gives moments that are too large, and often a gap. Real crystals with such sheets are mostly metals, with smaller moments or, as in FeSe and LiFeAs, no magnetic order.", "r²SCAN can give a metal moments that are too large, or that the real one lacks, and can choose the wrong order."], "caution": "The crystal's structure or ground state is in some doubt; see the notes after the results.", "values": {"band_gap_eV": 0.07, "gap_type": "indirect", "least_direct_gap_eV": 0.57}, "structure": {"cell": {"a": 3.896, "c": 12.244}, "sites": [["Ca", "2a", 0, 0, 0], ["Fe", "4d", 0, 0.5, 0.25], ["As", "4e", 0, 0, 0.3672]], "relaxed_in": "r²SCAN", "starting_structure": "a calculated one from the Materials Project"}, "ground_state": {"method": "r²SCAN", "program": "dft", "energy_above_hull_meV_per_atom": 0, "band_gap_eV": 0.0, "magnetic_order": "antiferromagnetic"}, "notes_on_the_results": {"notes": ["The remaining notes are on the crystal's structure and ground state.", "In its magnetic order, a distortion strains the crystal by up to 2.1%, which is averaged out in the structure that is given."]}, "run_times": {"this_property": ["HSE06 single point with band energies, 4 runs (10 atoms, 90 k-points, spin-polarised): from 6.8 min (bands at 5 k-points) to 16 min (bands at 11 k-points) on 16 vCPUs, summing to 40 min.", "HSE06 single point (10 atoms, 90 k-points, spin-polarised): 3.2 min on 16 vCPUs (Intel Xeon).", "Together these used 11 vCPU-hours."]}}